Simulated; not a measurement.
{"material": "amorphous P₀.₈Hf₀.₂O₂.₄ on GaN", "family": "amorphous insulators on GaN and silicon carbide", "design": {"channel": "GaN", "host": "P", "guest": "Hf", "share": 0.2, "nitrogen": 0}, "what": "band alignment of amorphous P₀.₈Hf₀.₂O₂.₄ on GaN(0001)", "method": "The line-up is the mean of 10 stacks in r²SCAN, and the insulator's edges are the median of 6 vibrating cells in dielectric-dependent PBE0. All were quenched with the learned potential PET-MAD. The channel's edges are HSE06's, with spin–orbit coupling. The code is our DFT code, but for the channel's lattice and spin–orbit shift and the permittivity, which are VASP's. The interfaces are abrupt, with no interlayer. A stack has a gap if r²SCAN gives it over 0.3 eV at its one k-point. The others are averaged in, and the barriers are unsound if they are the majority. The optical permittivity is from r²SCAN in VASP.", "check_against_measurements": {"summary": "Barriers for holes were compared with 18 photoemission values from three groups, mostly of simple oxides on GaN. A change of insulator within one group's values was 0.63 eV off, against 1.03 eV for predicting no change, but among the metal oxides alone it was hardly better than predicting no change. Barriers for electrons failed the same check (1.6 eV off, no better than no change), and oxynitrides, the interface's own dipole and the other properties are unchecked.", "properties": {"barrier for holes": {"bar": "missed, with an error in a change of 0.63 eV, where 0.5 was allowed and predicting no change gives 1.03", "least_change_taken_as_resolved": "0.65 eV"}}, "failed": {"barrier for electrons": "an error in a change of 1.63 eV, against a bar of 0.50 and 1.60 for predicting no change"}}, "known_limit": "Against 12 measured cases on GaN and SiC, ten of this method's conduction edges were within about 0.8 eV, as often high as low. MgO's was about 3 eV too low, and that of an oxide of Al and Ti 1.5 eV too high. So a change in the barrier for electrons between insulators was no better than predicting none.", "caveats": ["By our own rule, a cell is partly crystallised if its cations' strongest Bragg peak is over half a perfect crystal's. Glassy ones have 0.15 to 0.4 of it, and some lie between.", "The hybrid's gaps of these glasses can miss those of real films by about 2 eV either way. Silica's is 9.9 eV against a measured 8.9 (Afanas'ev and Stesmans, 2000), and MgO's barriers on GaN are 2.3 eV for holes and 0.1 for electrons, against a measured 1.2 and 2.8 (Supardan and colleagues, 2019)."], "percent_of_stacks_with_a_gap": 80.0, "channel_gap_ev": 3.154, "values": {"electron_barrier_ev": 4.826, "hole_barrier_ev": 1.113, "insulator_gap_ev": 9.092, "density_g_cm3": 2.77, "optical_permittivity": 2.168}, "standard_errors_of_sampling": {"electron_barrier_ev": 0.205, "hole_barrier_ev": 0.213, "insulator_gap_ev": 0.094, "density_g_cm3": 0.07, "optical_permittivity": 0.04}, "partly_crystallised_but_counted_with_the_rest": {"stacks": "0 of 10", "cells_of_the_glass": "0 of 6"}, "definitions": "The barrier for holes is the channel's valence edge less the insulator's, and that for electrons is the insulator's conduction edge less the channel's. By our own rule, the glass's valence edge passes over one filled level for every 20 anions, which in oxides usually puts it 0.2 to 0.7 eV under the highest, and with nitrogen can put it further. Its conduction edge passes over up to as many empty levels that are spread over fewer than ten atoms.", "run_times": ["r²SCAN and HSE06 on the channel's crystal in our DFT code (4 atoms): 11 s on 16 vCPUs (Intel Xeon).", "melt, quench and vibrations of the glass with PET-MAD, 6 runs (102 atoms): 901 to 1,815 s each on 4 vCPUs (AMD EPYC, Intel Xeon).", "r²SCAN relaxation of the glass in our DFT code, 6 runs (102 atoms): 179 to 1,545 s each on 16 vCPUs (AMD EPYC, Intel Xeon).", "levels of the glass in our DFT code, once with HSE06 and twice with dielectric-dependent PBE0, 6 runs (102 atoms): 426 to 597 s each on 16 vCPUs (Intel Xeon).", "melt and quench of the insulator on the channel with PET-MAD, 10 runs (296 atoms): 1,291 to 1,696 s each on 16 vCPUs (AMD EPYC, Intel Xeon).", "r²SCAN relaxation of the stack in our DFT code, 10 runs (386 atoms): 593 to 1,835 s each on 16 vCPUs (AMD EPYC, Intel Xeon)."]}